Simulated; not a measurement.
{"formula": "RbMgAuS2", "space_group": "Cmme", "property": "spin–orbit splittings at the band edges", "method": {"name": "r²SCAN with spin–orbit coupling", "program": "dft", "known_error": "In our tests on 11 semiconductors with no atom heavier than tellurium, r²SCAN's split-off energies were typically 5% under the measured ones (in Carrier and Wei, arXiv:cond-mat/0403409), while its gaps are usually too narrow, and its spin splittings have had only one test against measurement (Sakano et al., arXiv:1205.3005)."}, "notes": ["The bands, and so the gap, were made self-consistent with spin–orbit coupling, with no atom moved.", "The crystal has an inversion, which with time reversal keeps every level twofold, so no band's spins are split.", "Coordinates of k are in the reciprocal axes of the conventional cell.", "The remaining notes are on the crystal's structure and ground state.", "The gap in r²SCAN+rVV10 is typically 20 to 30% too narrow, by our tests.", "With spin–orbit coupling a gap in r²SCAN+rVV10 is usually too narrow, so it needn't be nearer the real one than the gap without."], "structure": {"cell": {"a": 6.29, "b": 13.728, "c": 5.797}, "sites": [["Rb", "4g", 0, 0.25, 0.2798], ["Mg", "4a", 0.25, 0, 0], ["Au", "4d", 0, 0, 0.5], ["S", "8m", 0, 0.1116, 0.8014]], "relaxed_in": "r²SCAN+rVV10", "starting_structure": "a calculated one, made by putting other elements into a structure from the Materials Project or the Crystallography Open Database and relaxing it with the learned potential PET-OMat"}, "values": {"r²SCAN_gap_without_the_coupling_eV": 2.5, "r²SCAN_gap_with_the_coupling_eV": 2.28, "valence_top_at": "Γ", "conduction_bottom_at": "zone-boundary point k = (0, 1, 0)", "valence_spin_splitting_meV": 0, "valence_spin_splitting_coefficient_α_eV_Å": 0, "conduction_spin_splitting_meV": 0, "conduction_spin_splitting_coefficient_α_eV_Å": 0}, "ground_state": {"method": "r²SCAN+rVV10", "program": "dft", "energy_above_hull_meV_per_atom": 15, "magnetic_order": "none"}, "notes_on_the_results": {"notes": ["Without the coupling, neither edge is a threefold level that lies clear of the other bands, so no split-off energy is given."]}, "run_times": {"this_property": ["r²SCAN single point, 2 runs (10 atoms): 11 s (36 k-points) and 20 s (160 k-points) on 4 vCPUs (Intel Xeon).", "r²SCAN single point with band energies, 3 runs (10 atoms, 36 k-points): from 13 s (bands at 7 k-points) to 26 s (bands at 72 k-points) on 4 vCPUs (Intel Xeon), summing to 55 s.", "r²SCAN+SOC single point with band energies (10 atoms, 36 k-points, with a search for the band edges over many further k-points): 17 s on 16 vCPUs (Intel Xeon).", "Together these used 10 vCPU-minutes."]}}